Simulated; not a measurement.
{"formula": "Cu3SnO4", "space_group": "Cm", "property": "magnetic ground state among collinear orders", "method": {"name": "r²SCAN", "program": "dft", "known_error": "On oxides and halides that come out as metals without a U in our tests, it told rightly whether a magnet has a net moment or is an antiferromagnet in 25 of 44, and gave moments to 32 of 38 that have no magnetic order. Its competing phases and elements may have used one too. Put on one zero, their energies agreed within 0.13 meV per atom in nine of ten, but about one magnetic run in fifty ended in another state."}, "notes": ["The moments are spins alone, and a site's is that within a sphere whose radius is about 0.4 of its atom's shortest bond.", "A label such as Cu1 counts that element's sites, in the structure's order.", "The values with spin–orbit coupling rest on a further run, with no atom moved and the spins started along c. All the others leave it out.", "r²SCAN binds monovalent Cu in oxides too weakly against divalent Cu and the metal, by about 0.1 eV for each Cu atom in our test against measurement. So it makes Cu₂O unstable against CuO and Cu, though the real one is stable.", "Without a U, r²SCAN can turn an insulating oxide or halide with moments into a metal.", "r²SCAN can give a metal moments that are too large, or that the real one lacks, and can choose the wrong order."], "caution": "Some of these results are doubtful; see the notes after them.", "values": {"magnetic_order": "ferromagnetic", "kind_of_order_is_decided_in_this_method": false, "net_moment_μB_per_formula_unit": 1.01, "magnetisation_T": 0.12, "site_moments_μB": {"Cu1": 0.25, "Cu2": 0.29, "O2": 0.08, "O3": 0.05, "O1": 0.07}, "spin_polarisation_at_fermi_level_percent": -95, "with_spin_orbit": {"sizes_of_spin_moments_μB": {"Cu": 0.28}, "net_spin_moment_μB_per_formula_unit": 1.0}, "without_it_on_the_same_k_points": {"sizes_of_spin_moments_μB": {"Cu": 0.28}, "net_spin_moment_μB_per_formula_unit": 1.01}, "list_of_orders_from_another_structure_or_filling": [{"order": "parallel spins", "energy_meV_per_magnetic_atom": 0}, {"order": "spins opposed in half of the Cu–Cu pairs at 3.29 Å, all at 4.68 Å and half at 5.69 Å (0.3 μB on only 1/3 of the Cu)", "energy_meV_per_magnetic_atom": 13.5}, {"order": "spins opposed in all of the Cu–Cu pairs at 4.68 Å and half at 5.69 Å (0.3 μB on only 1/3 of the Cu)", "energy_meV_per_magnetic_atom": 13.6}, {"order": "spins opposed in half of the Cu–Cu pairs at 3.29 Å, none at 4.68 Å and all at 5.69 Å", "energy_meV_per_magnetic_atom": 13.7}]}, "structure": {"cell": {"a": 6.558, "b": 6.543, "c": 5.63, "beta": 123.13}, "sites": [["Cu", "2a", 0, 0, 0], ["Cu", "4b", 0.0386, 0.2155, 0.6288], ["Sn", "2a", 0.5965, 0, 0.1827], ["O", "2a", 0.5002, 0, 0.4565], ["O", "2a", 0.9584, 0, 0.3448], ["O", "4b", 0.4524, 0.2247, 0.9046]], "relaxed_in": "r²SCAN", "starting_structure": "a guess, made by putting other elements into a known structure and scaling its cell"}, "ground_state": {"method": "r²SCAN", "program": "dft", "energy_above_hull_meV_per_atom": 270}, "notes_on_the_results": {"notes": ["By their coarse meshes of k-points, the list's energies can be several meV off.", "The runs in the list of orders had another structure, spin state or filling of the orbitals than the ground state, so their energies don't measure the coupling of its spins.", "The polarisation is averaged over about 0.1 eV, and is negative since it favours the minority spin.", "The crystal's relaxation began in space group I-42m with 8 atoms in the primitive cell, and didn't keep that symmetry.", "The magnetic order is undecided, since the lowest states are too close to rank with confidence. One of them has opposed spins and no net moment, and the values are for another.", "This is the lowest state found from 11 collinear starts. The list's distances and energies, per Cu, are from rougher runs with fewer k-points, on the structure to which parallel spins first relaxed. With the two compared states relaxed and with the full k-points, the best other state lies 3.6 meV per Cu higher. The list leaves out further states, from +14.6 up.", "Parallel spins gain 47 meV per Cu by a distortion that changes the crystal's symmetry, to which an opposed order led, and the comparison allows for that.", "It isn't a half-metal: the majority spin has a gap of 0.27 eV, but the Fermi level lies 0.10 eV above it."]}}